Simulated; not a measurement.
{"formula": "Ba2Pd(AsO4)2", "space_group": "C2/m", "property": "spin–orbit splittings at the band edges", "method": {"name": "r²SCAN with spin–orbit coupling", "program": "dft", "known_error": "In our tests on 11 semiconductors with no atom heavier than tellurium, r²SCAN's split-off energies were typically 5% under the measured ones (in Carrier and Wei, arXiv:cond-mat/0403409), while its gaps are usually too narrow, and its spin splittings have had only one test against measurement (Sakano et al., arXiv:1205.3005)."}, "notes": ["The bands, and so the gap, were made self-consistent with spin–orbit coupling, with no atom moved.", "The crystal has an inversion, which with time reversal keeps every level twofold, so no band's spins are split.", "Coordinates of k are in the reciprocal axes of the conventional cell.", "The remaining notes are on the crystal's structure and ground state.", "In our tests on compounds of Rh, Ir, Pd, Pt or Au with oxygen or a halogen, the gap in r²SCAN was typically 30 to 50% narrower than HSE06's, which may itself be too wide."], "values": {"r²SCAN_gap_without_the_coupling_eV": 2.0, "r²SCAN_gap_with_the_coupling_eV": 1.98, "valence_top_at": "zone-boundary point k = (0.5, 0.5, 0)", "conduction_bottom_at": "zone-boundary point k = (0.5, 0.5, 0)", "valence_spin_splitting_meV": 0, "valence_spin_splitting_coefficient_α_eV_Å": 0, "conduction_spin_splitting_meV": 0, "conduction_spin_splitting_coefficient_α_eV_Å": 0}, "structure": {"cell": {"a": 12.477, "b": 5.365, "c": 7.104, "beta": 106.21}, "sites": [["Ba", "4i", 0.3284, 0, 0.2849], ["Pd", "2a", 0, 0, 0], ["As", "4i", 0.3644, 0, 0.7946], ["O", "4i", 0.2336, 0, 0.6441], ["O", "4i", 0.4567, 0, 0.6657], ["O", "8j", 0.1268, 0.2488, 0.0512]], "relaxed_in": "r²SCAN", "starting_structure": "a calculated one, made by putting other elements into a structure from the Materials Project or the Crystallography Open Database and relaxing it with the learned potential PET-OMat"}, "ground_state": {"method": "r²SCAN", "program": "dft", "energy_above_hull_meV_per_atom": 13, "magnetic_order": "none"}, "notes_on_the_results": {"notes": ["Without the coupling, neither edge is a threefold level that lies clear of the other bands, so no split-off energy is given."]}, "run_times": {"this_property": ["r²SCAN+SOC single point with band energies (13 atoms, 48 k-points, with a search for the band edges over many further k-points): 15 s on 16 vCPUs (AMD EPYC)."]}}